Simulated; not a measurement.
{"material": "amorphous As₃₇Ge₂₄Se₃₉", "nominal_atomic_percent": {"As": 37.0, "Ge": 24.0, "Se": 39.0}, "how_its_cells_were_made": "A learned potential (a NEP) cooled 6 melts of about 99 atoms (starting temperature 1200 K) at 0.7 K/ps, under 0.3 GPa, and another, PET-MAD, annealed them. VASP, in r²SCAN+rVV10 without spin, then relaxed each glass's atoms and volume at 0 K. The melts were cooled under a load, which was chosen to bring six trial glasses near their measured densities. So fast a quench leaves more disorder than a real glass has, and the composition may really crystallise or unmix.", "cell": "Number 3 of 6. One cell's values scatter about the glass's.", "atoms_in_the_cell": {"As": 38, "Ge": 24, "Se": 40}, "structure": {"method": "A learned potential's quench, last relaxed in r²SCAN+rVV10 by our DFT code.", "cubic_cell_side_angstrom": 14.186, "positions_angstrom": {"As": [[7.3, 1.11, 9.82], [12.44, 10.38, 6.16], [3.29, 1.68, 9.06], [9.15, 10.19, 11.69], [9.1, 12.77, 0.51], [6.07, 7.01, 2.65], [0.01, 10.06, 2.73], [13.49, 2.63, 11.29], [5.4, 2.74, 3.78], [5.3, 4.0, 11.23], [3.88, 0.61, 1.59], [4.54, 3.84, 8.9], [0.69, 9.75, 6.27], [8.23, 8.28, 13.06], [3.28, 2.79, 12.62], [0.48, 8.17, 4.33], [3.99, 12.02, 6.6], [5.9, 11.44, 1.36], [8.6, 0.8, 6.57], [7.12, 9.94, 10.31], [7.42, 2.78, 11.61], [5.91, 12.77, 5.3], [0.18, 13.58, 7.58], [2.14, 10.37, 13.39], [7.35, 11.88, 8.74], [6.51, 8.69, 5.85], [3.63, 5.85, 5.7], [3.99, 0.84, 11.28], [4.95, 2.41, 0.24], [8.95, 2.34, 8.43], [9.58, 13.13, 3.99], [12.12, 0.53, 11.58], [11.94, 10.16, 3.73], [5.57, 1.77, 8.13], [11.83, 12.53, 3.07], [10.86, 0.47, 5.44], [4.3, 9.62, 5.47], [8.24, 11.07, 2.06]], "Ge": [[2.59, 13.13, 0.14], [2.34, 4.12, 4.55], [0.14, 6.94, 9.97], [7.3, 11.06, 6.4], [13.88, 4.38, 2.89], [5.67, 5.18, 4.41], [1.79, 8.04, 12.3], [2.91, 7.8, 4.39], [11.65, 3.06, 0.14], [12.54, 4.16, 8.58], [7.96, 8.13, 8.93], [13.27, 13.1, 13.6], [1.04, 11.43, 4.51], [10.88, 1.02, 9.36], [1.5, 12.41, 10.77], [10.88, 7.13, 8.46], [9.21, 9.07, 0.97], [11.39, 11.94, 0.67], [7.59, 2.57, 5.0], [10.63, 5.59, 2.23], [5.27, 6.77, 13.32], [12.09, 12.84, 6.83], [5.01, 11.15, 3.67], [10.53, 3.71, 3.98]], "Se": [[11.66, 4.18, 10.78], [9.26, 7.46, 2.77], [11.45, 9.55, 0.32], [8.15, 12.21, 12.56], [13.85, 3.26, 13.54], [9.29, 6.53, 10.13], [4.9, 12.1, 8.77], [3.79, 7.75, 2.22], [6.67, 1.17, 13.26], [6.05, 13.79, 1.99], [6.11, 6.23, 11.16], [9.48, 11.2, 5.46], [11.23, 5.31, 7.01], [0.96, 11.49, 8.51], [5.99, 9.02, 13.56], [12.94, 6.34, 2.0], [10.57, 1.23, 13.25], [0.89, 13.68, 5.27], [1.89, 0.66, 12.5], [0.06, 4.19, 5.23], [0.48, 13.57, 1.33], [9.52, 8.59, 7.19], [12.76, 8.43, 8.98], [3.43, 10.96, 11.47], [2.88, 11.81, 2.96], [7.61, 4.87, 5.82], [6.36, 5.45, 0.8], [5.86, 7.61, 7.9], [8.68, 2.57, 2.85], [0.59, 4.96, 8.74], [0.0, 11.01, 12.4], [12.69, 1.91, 7.91], [13.89, 6.82, 12.28], [10.82, 12.81, 8.87], [3.58, 2.22, 5.28], [2.16, 8.14, 9.91], [12.28, 2.55, 2.48], [10.09, 4.81, 0.01], [1.93, 4.12, 2.17], [3.0, 6.24, 13.39]]}}, "density": {"method": "The volume that VASP's r²SCAN+rVV10 gave after the learned potential's quench.", "known_error": "It was about 4% under the measured density in 32 chalcogenide glasses and films.", "g_per_cm3": 4.51}, "thermal_conductivity": {"method": "Calculated by the harmonic theory of Allen and Feldman, in r²SCAN+rVV10 without spin, by our plane-wave PAW DFT code. That relaxed the cell's atoms again at its volume, to 0.003 eV/Å, and found its force constants by perturbation theory, at 300 eV and Γ. They were interpolated to 4×4×4 wavevectors, with the long-ranged forces of the Born charges. A mode's diffusivity sums its couplings to the others by the heat flux, and we gave that sum's delta function a Gaussian's standard deviation of 0.44 meV, which is four spacings of the lower half of the modes. The modes have Bose–Einstein statistics, and the structure is frozen at every temperature. Anharmonicity, the long free paths of sound waves, any electrons' heat and a film's interfaces are left out.", "known_error": "It usually reads low, and it failed its check on changes. For about 35 chalcogenide glasses and films at room temperature, it gave a median of about 0.75 of the measured value, and 0.6 to 1.15 for eight in ten. Most bulk selenides read about 0.7, as did Ge₂Sb₂Te₅, the best-measured film, while one laboratory's films and two Te-rich glasses mostly read high. It followed the changes among bulk Ge–Ga–Se glasses, but among like tellurides it did worse than assuming none. Other temperatures are unchecked, and many such glasses soften or crystallise below 600 K.", "at_300_k_w_per_m_k": 0.162, "along_x_y_and_z_at_300_k_w_per_m_k": [0.185, 0.136, 0.164], "by_temperature_w_per_m_k": {"100 K": 0.143, "150 K": 0.154, "200 K": 0.158, "250 K": 0.16, "300 K": 0.162, "400 K": 0.163, "500 K": 0.164, "600 K": 0.164}}, "dielectric_response": {"method": "Perturbation theory in r²SCAN+rVV10 by our DFT code, on one shifted k-point, with the ions' part from the harmonic modes at Γ. One soft mode can dominate that part in a cell.", "known_error": "These weren't checked against measurements, and defect levels in a quenched cell's gap can inflate them. In 99 chalcogenide cells the electronic constant was a median 6% above that of a method in VASP, and the static one 9%. In this cell, the program warned that the k-points may be too few for this response.", "electronic_dielectric_constant": 9.93, "static_dielectric_constant": 16.0, "mean_born_charges_e": {"As": 0.3, "Ge": 2.06, "Se": -1.52}}, "run_times": ["r²SCAN+rVV10 relaxation, perturbation theory with a field and Allen–Feldman sums in our DFT code (102 atoms): 1,003 s on 16 vCPUs (AMD EPYC)."]}